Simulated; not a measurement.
{"formula": "SrFe2OSe2", "space_group": "Pmmn", "property": "relaxed structure and formation energy", "method": {"name": "r²SCAN", "program": "dft", "known_error": "On compounds other than oxides and halides in our tests, it missed measured formation enthalpies by 0.06 eV per atom and volumes by 1.6% on average. Its competing phases and elements may have used any of our builds. Put on one zero, their energies agreed within 0.13 meV per atom in nine of ten, but about one magnetic run in fifty ended in another state."}, "notes": ["A learned potential took the relaxation's first steps, and DFT finished it. No distortion of lower symmetry was looked for, except any that an order of spins or orbitals brings, so the crystal may be unstable against one.", "The hull is built from a list of measured and predicted phases of these elements, in the same method. Most of those were relaxed by a learned potential and then loosely by DFT, which in a few left the potential's cell as it was.", "In our tests the cohesive energies of 22 transition metals missed by 0.4 eV per atom on average, and a compound carries its elements' errors in proportion.", "Our list of phases has no other structure of this formula, so none was compared.", "Its gap is called direct or indirect in the zone of the magnetic cell, which is twice as large as the crystal's primitive cell and folds its bands.", "r²SCAN can choose the wrong magnetic order, or give one to a crystal that really has none.", "r²SCAN puts the magnetic metals Cr, Fe and Co too low in energy beside many of their compounds, so this crystal's energy above the hull may be too high."], "caution": "Some of these results are doubtful; see the notes after them.", "structure": {"origin_choice": 2, "cell": {"a": 3.979, "b": 9.507, "c": 6.578}, "sites": [["Sr", "2a", 0.25, 0.25, 0.0215], ["Fe", "4e", 0.25, 0.5758, 0.6115], ["O", "2b", 0.25, 0.75, 0.7452], ["Se", "4e", 0.25, 0.5511, 0.2453]], "relaxed_in": "r²SCAN", "before_relaxation": {"source": "a calculated one from the Materials Project", "space_group": "Pmmn", "origin_choice": 2, "cell": {"a": 4.111, "b": 9.985, "c": 6.707}, "sites": [["Sr", "2a", 0.25, 0.25, 0.0014], ["Fe", "4e", 0.25, 0.5858, 0.6287], ["O", "2b", 0.25, 0.75, 0.7815], ["Se", "4e", 0.25, 0.5509, 0.2518]]}}, "values": {"formation_energy_eV_per_atom": -1.378, "energy_above_hull_meV_per_atom": 29, "cohesive_energy_eV_per_atom": 4.55, "band_gap_eV": 0.6, "gap_is_direct": false, "least_direct_gap_eV": 0.67, "density_g_per_cm3": 4.98, "volume_Å3_per_atom": 20.73, "magnetic_order": "antiferromagnetic", "kind_of_order_is_decided_in_this_method": true, "net_moment_μB_per_formula_unit": 0.0, "dimensions_of_bonding": 3, "is_polar": false, "nearest_neighbours_Å": {"Fe–O": 1.88, "Fe–Se": 2.42, "Sr–O": 2.51}, "neighbours": {"Sr": "2 O at 2.51 Å (105° apart) and 6 Se (2 at 3.22 and 4 at 3.26 Å)", "Fe": "1 O at 1.88 Å, 3 Se (1 at 2.42 and 2 at 2.51 Å) and 2 Fe at 2.86 Å [FeOSe₃ tetrahedron, angles 104 to 124°]", "O": "2 Fe at 1.88 Å (124° apart) and 2 Sr at 2.51 Å", "Se": "3 Fe (1 at 2.42 and 2 at 2.51 Å) and 3 Sr (1 at 3.22 and 2 at 3.26 Å)"}, "shortest_distances_of_other_pairs_Å": {"Sr–Fe": 3.54, "Sr–Sr": 3.98}, "lowest_mixture_of_other_formulas": [{"formula": "FeSe", "space_group": "P4/nmm", "share_of_atoms": 0.333, "formation_energy_eV_per_atom": -0.411, "structure_is_from": "the Materials Project"}, {"formula": "SrSe", "space_group": "Fm-3m", "share_of_atoms": 0.333, "formation_energy_eV_per_atom": -2.376, "structure_is_from": "the Materials Project"}, {"formula": "Fe3O4", "space_group": "Fd-3m", "share_of_atoms": 0.292, "formation_energy_eV_per_atom": -1.639, "structure_is_from": "the Materials Project"}, {"formula": "Fe", "share_of_atoms": 0.042}], "energy_above_that_mixture_meV_per_atom": 29}, "notes_on_the_results": {"notes": ["Through its 2 O and 6 Se, Sr shares faces with 2 Sr, edges with 4 Sr and 6 Fe, and corners with 10 Fe. Through its 1 O and 3 Se, Fe shares edges with 3 Sr and 2 Fe, and corners with 5 Sr and 3 Fe (Fe–O/Se–Fe 105 to 124°).", "The formation energy is relative to fcc Sr (ferromagnetic in r²SCAN, unlike the real metal; the moments lower that metal by about 8 meV per Sr atom), ferromagnetic bcc Fe, O₂ molecules and trigonal Se.", "The relaxed crystal is itself among the listed phases, one from the Materials Project, and the Materials Project or the COD lists a sample in its space group.", "In its magnetic order, a distortion strains the crystal by up to 1.5% and shifts atoms by up to 0.08 Å, which is averaged out in the structure that is given.", "Without a U, the gap in r²SCAN of a compound with moments on an open d shell can be several times too narrow."]}, "run_times": {"relaxation_and_ground_state": ["r²SCAN single point, 2 runs (12 atoms): 13 s (168 k-points, light settings) and 18 s (36 k-points, spin-polarised) on 4 vCPUs (AMD EPYC).", "r²SCAN single point, 29 runs (spin-polarised): from 8 s (12 atoms, 168 k-points, light settings) to 33 s (24 atoms, 96 k-points, light settings) on 16 vCPUs (AMD EPYC), summing to 8.0 min.", "r²SCAN relaxation, 7 runs (spin-polarised): from 9 s (12 atoms, 168 k-points, 2 steps) to 36 s (24 atoms, 48 k-points, 7 steps) on 16 vCPUs (AMD EPYC), summing to 2.5 min.", "r²SCAN single point with band energies, 3 runs (24 atoms, 96 k-points, spin-polarised): from 32 s (bands at 15 k-points) to 62 s (bands at 95 k-points) on 16 vCPUs (AMD EPYC), summing to 2.4 min.", "Together these used 3.5 vCPU-hours."]}}